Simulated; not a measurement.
{"formula": "Co2FeAl", "space_group": "Fm-3m", "property": "dilute substitutional solute", "of": {"solute": "P"}, "method": {"name": "r²SCAN supercell, relaxed in a fixed cell and corrected for its strain", "program": "dft", "known_error": "In pure non-magnetic metals, plain r²SCAN missed 22 measured heats of solution by 0.13 eV on average and up to 0.5, 32 changes of volume by 0.6 Å³ and up to 3.8, with transition metals' the worst, and 18 bindings with a vacancy by 0.07 eV and up to 0.2, and all three heats at saturation were 0.3 to 0.7 eV too high; no compound was checked; no magnet was checked in this functional."}, "notes": ["One atom of P took the place of one of Al or Fe or Co in a ferromagnetic supercell of 64 atoms that repeats every 9.8 Å, and the atoms were relaxed in the fixed cell. Each of three unlike sites was calculated.", "No site between the atoms was calculated. Each relaxation kept its starting symmetry, so a lower form with less would have been missed. Zero-point motion and the entropy of vibrations are left out.", "The remaining notes are on the crystal's structure and ground state.", "r²SCAN can give a metal moments that are too large, or that the real one lacks, and can choose the wrong order."], "values": {"replaces": "Al", "heat_of_solution_from_its_element_eV": -1.3, "chemical_potential_of_the_replaced_atom_for_that_heat_from_its_element_eV": -1.12, "heat_of_solution_at_saturation_eV": -0.19, "change_of_volume_Å3_per_solute_atom": -1.7}, "structure": {"cell": {"a": 5.659}, "sites": [["Co", "8c", 0.25, 0.25, 0.25], ["Fe", "4a", 0, 0, 0], ["Al", "4b", 0.5, 0.5, 0.5]], "relaxed_in": "r²SCAN", "starting_structure": "a calculated one from the Materials Project"}, "ground_state": {"method": "r²SCAN", "program": "dft", "energy_above_hull_meV_per_atom": 0, "magnetic_order": "ferromagnetic"}, "notes_on_the_results": {"notes": ["Its heat of solution on Al is −1.30 eV, counted from black P (space group Cmce; measured enthalpies usually start from red P or else from white P, which lies higher), so dissolving it gives off heat. That is for the growth of the host that favours the solute most, with a chemical potential, counted from the element at 0 K, of −1.12 eV for Al, in equilibrium with elemental Co and solid Fe₃Co₄Al from Alexandria. It would be −0.48 eV on Fe and 0.53 eV on Co, in the growth that favours each. So those differences aren't site preferences. In a growth in which the host is poorest in Al, the P prefers the site of Al to that of Fe by 0.86 eV. In a growth in which the host is poorest in Fe, the P prefers the site of Al to that of Fe by 0.77 eV. In a growth in which the host is poorest in Co, the P prefers the site of Al to that of Fe by 0.77 eV. At saturation the heat on Al is −0.19 eV, with chemical potentials, counted from the elements at 0 K, of −0.84 eV for P and −0.86 eV for Al, in equilibrium with solid Fe₃Co₄Al from Alexandria, solid FeCoP from the Materials Project and solid Co₂P (structure by analogy). That heat depends on how stable solid Fe₃Co₄Al and solid Co₂P really are, for which only a predicted structure was used. With little or no cost even then, it may dissolve far beyond the dilute limit, or form a compound that isn't listed.", "Relaxing moves the nearest atoms: 8 Co by 0.08 Å inwards on average; 6 Fe by 0.04 Å outwards on average. By the cell's stress and the host's bulk modulus, each atom of P would shrink the crystal by 1.7 Å³, or 15% of a mean atom's volume. The P has next to no moment. It changes the crystal's net moment by +1.73 μB."]}, "run_times": {"this_property": ["Choice of a supercell: 3 s on 16 vCPUs (Intel Xeon).", "r²SCAN single point, 3 runs (4 atoms, 3,456 k-points, spin-polarised): 8 to 10 s each on 4 vCPUs, summing to 27 s.", "r²SCAN single point, 3 runs (64 atoms, 6×6×6 k-mesh, spin-polarised): 74 s to 2.5 min each on 16 vCPUs (AMD EPYC), summing to 5.2 min.", "r²SCAN relaxation in a fixed cell, 6 runs (64 atoms, 3×3×3 k-mesh, spin-polarised): from 32 s to 62 s (both of those: 4 steps) on 16 vCPUs (AMD EPYC), summing to 4.5 min.", "Together these used 2.6 vCPU-hours.", "Its runs, timed or not, include those on the perfect crystal, but not any shared ones behind its elements' energies and its competing phases."]}}